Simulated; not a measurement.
{"formula": "Ti3VC2", "space_group": "Imma", "property": "plasma frequency and Fermi velocity", "method": {"name": "r²SCAN", "program": "The DFT code and BoltzTraP2 26.3.1", "known_error": "In our tests on 28 metals, its plasma frequencies missed the measured ones by 13% in the median and were mostly too high, most of all in the magnets Fe and FeSn, at 1.7 and 2.6 times the measured."}, "notes": ["BoltzTraP2 interpolated the bands from 591 irreducible k-points. The sums over the Fermi surface are at 300 K, without spin–orbit coupling. The plasma frequency is Drude's, unscreened. All electrons are taken to have one mean free path λ, which isn't calculated. Correlations that make electrons heavier are left out.", "These are the figures of the magnetic order that is given, and can change much with that order."], "caution": "The crystal's structure or ground state is in some doubt; see the notes after the results.", "structure": {"cell": {"a": 6.159, "b": 7.133, "c": 6.87}, "sites": [["Ti", "4e", 0, 0.25, 0.0434], ["Ti", "8g", 0.25, 0.5468, 0.25], ["V", "4e", 0, 0.25, 0.4451], ["C", "4c", 0.25, 0.25, 0.25], ["C", "4e", 0, 0.25, 0.7387]], "relaxed_in": "r²SCAN", "starting_structure": "a calculated one from the Alexandria database"}, "values": {"plasma_frequency_eV": 2.94, "rms_fermi_velocity_1e5_m_per_s": 2.9, "resistivity_times_mean_free_path_1e-16_ohm_m2": 17.4, "lowest_plasma_frequency_eV": 2.82, "highest_plasma_frequency_eV": 3.08, "resistivity_times_mean_free_path_along_best_axis_1e-16_ohm_m2": 16.4, "resistivity_times_mean_free_path_along_worst_axis_1e-16_ohm_m2": 18.8}, "ground_state": {"method": "r²SCAN", "program": "dft", "energy_above_hull_meV_per_atom": 66, "magnetic_order": "antiferromagnetic"}, "notes_on_the_results": {"notes": ["The plasma frequency is 3.08 eV along b, 2.93 along c and 2.82 along a, with a root mean square of 2.94.", "The resistivity times λ is 16.4 × 10⁻¹⁶ Ω m² along b, 17.3 along a and 18.8 along c, with a harmonic mean of 17.4.", "The remaining notes are on the crystal's structure and ground state.", "Only some starts reach its moments, and DFT often gives such a metal moments that the real one lacks, so this one's may not be real."]}, "run_times": {"this_property": ["r²SCAN single point with band energies, 5 runs (12 atoms, 9×9×9 k-mesh, spin-polarised): from 44 s (bands at 89 k-points) to 89 s (bands at 591 k-points) on 16 vCPUs, summing to 4.8 min.", "BoltzTraP2, band interpolation and Boltzmann transport, 3 runs (12 atoms, 16 bands): from 6 s (89 irreducible k-points) to 7 s (591 irreducible k-points) on 4 vCPUs (AMD EPYC), summing to 19 s.", "Together these used 79 vCPU-minutes."]}}